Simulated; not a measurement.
{"formula": "K3Pa2PuTe6", "space_group": "C2/m", "property": "band gap", "method": {"name": "HSE06, without phonons or spin–orbit coupling", "program": "dft"}, "notes": ["HSE06 exaggerates a metal's splitting of the spins, and can make a half-metal of one that really has no such gap, or no moments.", "The calculation keeps the crystal's symmetry, so it could miss a gap that needs orbitals or charges to order, or atoms to pair.", "The remaining notes are on the crystal's structure and ground state.", "Few compounds of Pa have been made, so a missing competing phase is likelier than usual.", "A partly filled 5f shell has several states in r²SCAN, and a calculation can end in one that is up to 0.1 eV per atom above the lowest, with another gap and another ranking of the magnetic orders. In our tests, r²SCAN's volumes for metals with moments on uranium, plutonium or americium ran from 6% too small to 15% too large.", "DFT can miss strong correlation in the 5f bands of protactinium and plutonium, so the real states at the Fermi level may be quite different.", "r²SCAN+rVV10 can give a metal moments that are too large, or that the real one lacks, and can choose the wrong order."], "caution": "Some of these results are doubtful; see the notes after them.", "structure": {"cell": {"a": 7.844, "b": 13.4, "c": 8.594, "beta": 107.24}, "sites": [["K", "2a", 0, 0, 0], ["K", "4g", 0, 0.3348, 0], ["Pa", "4h", 0, 0.1651, 0.5], ["Pu", "2d", 0, 0.5, 0.5], ["Te", "4i", 0.2367, 0, 0.7193], ["Te", "8j", 0.2422, 0.3307, 0.7177]], "relaxed_in": "r²SCAN+rVV10", "starting_structure": "a calculated one from the Alexandria database"}, "values": {"band_gap_eV": 0.0, "gap_of_one_spin_eV": 2.34}, "ground_state": {"method": "r²SCAN+rVV10", "program": "dft", "energy_above_hull_meV_per_atom": 10, "band_gap_eV": 0.0, "band_gap_with_spin_orbit_eV": 0.0, "magnetic_order": "ferromagnetic", "kind_of_order_is_decided_in_this_method": false}, "notes_on_the_results": {"notes": ["It is a half-metal in HSE06: the minority spin has a gap of 2.34 eV, with the Fermi level about 2.0 eV above the gap's lower edge.", "In r²SCAN+rVV10 it is a half-metal too.", "The remaining notes are on the crystal's structure and ground state.", "The ground state's moments on protactinium and plutonium are the spins alone, without the orbital moments that spin–orbit coupling brings. The real moments on protactinium and plutonium, and their order, may be quite different, and in many such metals they vanish.", "The magnetic order is undecided, since the states that were compared may fill their orbitals differently.", "Spin–orbit coupling takes the ground state's density of states at the Fermi level from 0.51 to 0.65 per eV per atom."], "on_the_method": {"known_error": "In our tests HSE06 and r²SCAN disagreed on which magnets are half-metals, as on Co₂MnSi and Co₂FeSi, and we have no test of one spin's gap against measurement."}}, "run_times": {"this_property": ["HSE06 single point with band energies, 2 runs (12 atoms, 36 k-points, bands at 5 k-points, spin-polarised): 13 to 20 min each on 32 vCPUs (Intel Xeon).", "PBEsol+U single point, 3 runs (12 atoms, 8 k-points, spin-polarised): 39 s to 11 min each on 4 vCPUs (Intel Xeon), summing to 13 min.", "PBEsol+U search for the lowest filling of the orbitals (12 atoms, 8 k-points, spin-polarised, light settings): 5.2 min on 4 vCPUs (Intel Xeon).", "HSE06 single point with band energies, with its SCF unconverged, 4 runs (12 atoms, 36 k-points, bands at 5 k-points, spin-polarised): 3.2 to 6.0 min each on 32 vCPUs (Intel Xeon), summing to 18 min.", "Together these used 28 vCPU-hours."]}}